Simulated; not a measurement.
{"formula": "Ca3In2Si3O12", "space_group": "Ia-3d", "property": "point defect", "of": {"defect": "Dy on Ca's site"}, "method": {"name": "HSE06 supercell at one k-point, with the atoms held where r²SCAN left them after a search in PBEsol, and corrected for its size, with the 4f electrons of Dy held in the core, as many as Dy³⁺ has", "program": "VASP 6.6.1, with our DFT code for the band gap and the permittivities, and pydefect 0.10.1 for the correction", "known_error": "This sort of defect wasn't checked systematically, but donors' levels deeper than 0.1 eV were 0.3 eV from measured ones on average, and anion vacancies' 0.5 eV; any level at which the 4f shell of Dy gains or loses an electron is missing, and so is any charge that needs one."}, "notes": ["Charges from +1 to −1 were calculated, in a supercell of 80 atoms whose images lie 10.7 Å apart. There, at one mean-value k-point, away from Γ, VASP relaxed eleven defect structures with PBEsol, and then, with r²SCAN, the best at each charge that the defect held. A relaxation stops, often at its first step in the second functional, once it is predicted to gain under 4 meV more in the first or 8 meV in the second, and that gain is counted. One that runs out of steps may have up to 50 meV left. The size correction (after Kumagai and Oba) uses a static permittivity of 9.6.", "Only the nearest neighbours are listed, so longer bonds may be left out.", "The remaining notes are on the crystal's structure and ground state.", "The gap in r²SCAN is typically 20 to 30% too narrow, by our tests."], "caution": "Some of these results are doubtful; see the notes after them.", "structure": {"cell": {"a": 12.331}, "sites": [["Ca", "24c", 0.125, 0, 0.25], ["In", "16a", 0, 0, 0], ["Si", "24d", 0.375, 0, 0.25], ["O", "96h", 0.0404, 0.0528, 0.6611]], "relaxed_in": "r²SCAN", "starting_structure": "a calculated one from the Materials Project"}, "values": {"host_band_gap_eV": 5.66, "stable_charges": [1, 0], "further_charges_may_be_stable": true, "transition_levels": [{"charges": "+1/0", "above_valence_band_eV": null, "below_conduction_band_eV": null}]}, "ground_state": {"method": "r²SCAN", "program": "our DFT code", "energy_above_hull_meV_per_atom": 0, "magnetic_order": "none"}, "notes_on_the_results": {"notes": ["VASP then ran HSE06 on three of the defect's structures and on the perfect cell, with the atoms held. Those are the states that were stable in r²SCAN or might become so, and the hybrid hasn't tested any other charge. The valence-band top is the perfect cell's highest level, moved by r²SCAN's step from its k-point to the true top, and the gap of 5.7 eV is HSE06's by our DFT code.", "As the Fermi level rises through the gap, the defect's charge goes from +1 to 0. (+1/0) isn't settled: at a charge of 0, the study in r²SCAN, with self-interaction taken out, traps its electron, and the hybrid binds it less than that study does, and by under 0.6 eV if at all, on a structure from that study. Whatever that state's energy, the charges +1 and −1 cross 5.64 eV above the valence-band top and 0.02 eV below the conduction-band bottom, so the donor level is at least that deep. It isn't known whether the defect can turn negative.", "Counting from the valence-band top, the study from r²SCAN's energies, in the same gap, has (+1/0) at 5.32 eV. That study's energy at a charge of 0 isn't plain r²SCAN's, whose self-interaction tends to spread a carrier. The trapped electron's energy is taken from its orbital, as calculated in the same structure without that carrier. Not all of that study's levels are settled.", "At a charge of +1, it has 8 O at 2.34 to 2.45 Å, where Ca had 8 O at 2.41 to 2.52 Å.", "With self-interaction taken out, the study in r²SCAN traps an electron 0.35 eV from the conduction-band bottom, at a charge of 0. Methods can differ by half an eV or more on such a carrier, even on one structure.", "The 4f electrons of Dy are held in the core, so any band edge, level or trapping that they would bring is left out. At a charge of −1 the extra electrons spread widely from each of the search's usual starting structures that settled in PBEsol, whose conduction band lies too low. So four distorted starting structures were relaxed again at a k-point where that band lies 0.96 eV higher. The lowest structure that kept those electrons localised was relaxed in r²SCAN at the usual k-point, and kept them there too.", "These further numbers aren't settled. A state at a charge of 0 isn't counted, since a carrier is bound less than in r²SCAN with its self-interaction taken out. If it is counted, then by HSE06's own states, at +1, 0 and −1, (+1/0) lies 0.28 eV inside the conduction band.", "No starting structure put a second electron into the first one's distortion, so a state with two may lie lower than any here, which would deepen its level or add one.", "HSE06 often makes so wide a gap too narrow, by a few tenths of an eV or, in the widest, by over 2 eV, so levels may lie further from one edge or both than is given, and one just inside the true gap may be missed."]}, "run_times": {"this_property": ["Our DFT code, r²SCAN single point (80 atoms, 3×3×3 k-mesh): 11 s on 16 vCPUs (AMD EPYC).", "Our DFT code, HSE06 single point (80 atoms, 2×2×2 k-mesh): 2.9 min on 32 vCPUs (AMD EPYC).", "Our DFT code, r²SCAN single point with band energies (80 atoms, 3×3×3 k-mesh, bands at 4 k-points): 12 s on 16 vCPUs (AMD EPYC).", "Our DFT code, r²SCAN DFPT Γ-point phonons, permittivity and Born charges with their ground state (80 atoms, 3×3×3 k-mesh, further k-points of its own for the field's response): 5.4 min on 16 vCPUs (AMD EPYC).", "pydefect, finite-size charge corrections, 17 runs: 2 to 3 s each on 4 vCPUs (AMD EPYC), summing to 36 s.", "Its runs, timed or not, include those on the perfect crystal, and the semilocal search for the defect's structures."]}}